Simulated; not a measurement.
{"formula": "Ba2SrMoO6", "space_group": "C2/m", "property": "Seebeck coefficient against doping and temperature", "of": {"carriers": "electrons"}, "method": {"name": "Boltzmann equation at a constant relaxation time, on HSE06's bands with spin–orbit coupling, as our own script fitted them to its levels and r²SCAN's", "program": "The DFT code and BoltzTraP2 26.3.1", "known_error": "In our only tests with gaps over 1 eV in r²SCAN, on three oxides and TiCoSb, whose gaps reach 2.2 eV, it fell short of all 14 measured coefficients, typically by a third."}, "notes": ["BoltzTraP2 interpolated the bands from 265 k-points that symmetry leaves distinct, and misses further points near the edges by about 1 meV.", "Each mass is that of one parabolic band with as many electrons and the same conductivity or Seebeck coefficient.", "The values without an axis are for grains of all orientations side by side. In so low a symmetry the axes are the conductivity's principal ones, which are found anew at each doping and temperature.", "While one sign of carrier conducts, the coefficient depends on how the relaxation time changes with energy, and not on its length. The second set of values has scattering in proportion to the density of states, which in doped crystals missed measurements by more, nearly always falling short, and sometimes had the wrong sign.", "The highest power factor is sought among the dopings of 10¹⁷ to 10²¹ per cm³ that give the coefficient the carriers' own sign, and leave the Fermi level within 0.5 eV of the gap.", "Doping only moves the Fermi level in the static crystal's bands, which is crude at 10²¹ per cm³. Phonon drag and polarons are left out, and whether the crystal can be so doped or so heated isn't calculated.", "The remaining notes are on the crystal's structure and ground state.", "The gap in r²SCAN is typically 20 to 30% too narrow, by our tests."], "structure": {"cell": {"a": 10.422, "b": 6.023, "c": 6.133, "beta": 124.99}, "sites": [["Ba", "4i", 0.2476, 0, 0.7404], ["Sr", "2a", 0, 0, 0], ["Mo", "2d", 0, 0.5, 0.5], ["O", "4i", 0.2818, 0, 0.209], ["O", "8j", 0.0407, 0.2747, 0.3238]], "relaxed_in": "r²SCAN", "starting_structure": "a calculated one from the Alexandria database"}, "values": {"net_doping_per_cm3": [1e+18, 1e+19, 1e+20, 1e+21], "seebeck_coefficient_microvolt_per_K": {"300 K": [-552, -357, -187, -65], "600 K": [-671, -473, -281, -116], "900 K": [-727, -529, -333, -149]}, "seebeck_coefficient_with_scattering_by_density_of_states_microvolt_per_K": {"300 K": [-448, -255, -102, -31], "600 K": [-575, -378, -195, -61], "900 K": [-644, -446, -254, -87]}, "seebeck_coefficient_by_axis_microvolt_per_K": {"best conducting": {"300 K": [-540, -346, -178, -64], "600 K": [-662, -465, -274, -114], "900 K": [-721, -523, -328, -146]}, "second": {"300 K": [-543, -349, -180, -64], "600 K": [-665, -467, -276, -115], "900 K": [-723, -525, -329, -148]}, "third": {"300 K": [-590, -395, -215, -68], "600 K": [-692, -494, -298, -121], "900 K": [-739, -541, -343, -154]}}, "conductivity_over_relaxation_time_1e18_per_ohm_m_s": {"300 K": [0.03, 0.3, 2.9, 26], "600 K": [0.027, 0.27, 2.7, 24], "900 K": [0.024, 0.24, 2.3, 21]}, "conductivity_over_relaxation_time_by_axis_1e18_per_ohm_m_s": {"best conducting": {"300 K": [0.038, 0.38, 3.6, 29], "600 K": [0.032, 0.32, 3.1, 27], "900 K": [0.027, 0.27, 2.7, 23]}, "second": {"300 K": [0.033, 0.33, 3.2, 26], "600 K": [0.029, 0.29, 2.8, 24], "900 K": [0.025, 0.25, 2.4, 21]}, "third": {"300 K": [0.018, 0.18, 2.0, 23], "600 K": [0.021, 0.21, 2.1, 21], "900 K": [0.02, 0.2, 2.0, 18]}}, "fermi_level_above_the_conduction_band_bottom_eV": {"300 K": [-0.09, -0.03, 0.05, 0.19], "600 K": [-0.25, -0.13, -0.01, 0.17], "900 K": [-0.45, -0.27, -0.08, 0.13]}, "conductivity_mass_in_electron_masses": {"300 K": [0.94, 0.95, 0.97, 1.1], "600 K": [1.0, 1.0, 1.0, 1.2], "900 K": [1.2, 1.2, 1.2, 1.4]}, "seebeck_mass_in_electron_masses": {"300 K": [1.6, 1.6, 1.9, 2.2], "600 K": [2.0, 2.0, 2.0, 2.2], "900 K": [2.0, 2.0, 2.0, 2.0]}, "highest_power_factor_over_relaxation_time_1e10_W_per_m_K2_s": {"300 K": 13, "600 K": 33, "900 K": 47}, "doping_at_that_power_factor_per_cm3": {"300 K": 3e+20, "600 K": 7e+20, "900 K": 8e+20}, "seebeck_coefficient_at_that_power_factor_microvolt_per_K": {"300 K": -114, "600 K": -143, "900 K": -169}, "gap_of_these_bands_eV": 3.53}, "ground_state": {"method": "r²SCAN", "program": "dft", "energy_above_hull_meV_per_atom": 0, "magnetic_order": "none"}, "notes_on_the_results": {"notes": ["The bands are r²SCAN's, corrected by a fit to HSE06's own levels at 57 k-points. Near the edges the fit misses a point that is left out of it by about 2 meV, on average.", "The bands have a gap of 3.53 eV, against a gap of 2.56 eV in r²SCAN with spin–orbit coupling.", "Within 0.3 eV of their bottom, the conduction bands have minima at the zone-boundary point k = (1, 0, 0) (one valley) and at the zone-boundary point k = (0.5, 0.5, −0.5) (2 valleys, 0.05 eV higher). Here k is in the reciprocal axes of the conventional cell. Valleys with a barrier of under 15 meV between them count as one."]}, "run_times": {"this_property": ["r²SCAN+SOC single point with band energies, 6 runs (10 atoms, 4×4×4 k-mesh): from 9 s (bands at 21 k-points) to 21 s (bands at 104 k-points) on 16 vCPUs (AMD EPYC), summing to 83 s.", "Gaussian-process model of a hybrid's correction to the bands, 3 runs: 2 s each on 4 vCPUs (AMD EPYC), summing to 6 s.", "HSE06+SOC single point with band energies, 2 runs (10 atoms, 3×3×3 k-mesh, light settings): 58 s (bands at 20 k-points) and 72 s (bands at 27 k-points) on 16 vCPUs (AMD EPYC).", "BoltzTraP2, band interpolation and Boltzmann transport (10 atoms, 12 bands, 265 irreducible k-points): 12 s on 4 vCPUs (AMD EPYC).", "BoltzTraP2, band interpolation and search for valleys (10 atoms, 12 bands, 265 irreducible k-points): 5 s on 4 vCPUs (AMD EPYC).", "Together these used 58 vCPU-minutes."]}}